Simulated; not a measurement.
{"material": "amorphous Si₀.₈Al₀.₂N₁.₂₇ on 4H-SiC", "family": "amorphous insulators on GaN and silicon carbide", "design": {"channel": "4H-SiC", "host": "Si", "guest": "Al", "share": 0.2, "nitrogen": 1}, "what": "one cell of amorphous Si₀.₈Al₀.₂N₁.₂₇", "formula": "Al12N76Si48", "method": "Quenched from the melt with the learned potential PET-MAD, which also gave the vibrations, and relaxed with its cell in r²SCAN (our DFT code). The gap with vibrations is from one snapshot, so its difference from the gap at rest is noisy. A gap is at Γ. It passes over one filled level for every 20 anions, and up to as many empty ones that are spread over fewer than ten atoms. The optical permittivity is from r²SCAN in VASP.", "check_against_measurements": {"summary": "Barriers for holes were compared with 18 photoemission values from three groups, mostly of simple oxides on GaN. A change of insulator within one group's values was 0.63 eV off, against 1.03 eV for predicting no change, but among the metal oxides alone it was hardly better than predicting no change. Barriers for electrons failed the same check (1.6 eV off, no better than no change), and oxynitrides, the interface's own dipole and the other properties are unchecked.", "properties": {"barrier for holes": {"bar": "missed, with an error in a change of 0.63 eV, where 0.5 was allowed and predicting no change gives 1.03", "least_change_taken_as_resolved": "0.65 eV"}}, "failed": {"barrier for electrons": "an error in a change of 1.63 eV, against a bar of 0.50 and 1.60 for predicting no change"}}, "known_limit": "Against 12 measured cases on GaN and SiC, ten of this method's conduction edges were within about 0.8 eV, as often high as low. MgO's was about 3 eV too low, and that of an oxide of Al and Ti 1.5 eV too high. So a change in the barrier for electrons between insulators was no better than predicting none.", "caveats": ["By our own rule, a cell is partly crystallised if its cations' strongest Bragg peak is over half a perfect crystal's. Glassy ones have 0.15 to 0.4 of it, and some lie between.", "The hybrid's gaps of these glasses can miss those of real films by about 2 eV either way. Silica's is 9.9 eV against a measured 8.9 (Afanas'ev and Stesmans, 2000), and MgO's barriers on GaN are 2.3 eV for holes and 0.1 for electrons, against a measured 1.2 and 2.8 (Supardan and colleagues, 2019)."], "quench_ps": 13.8, "partly_crystallised": false, "density_g_cm3": 2.735, "optical_permittivity_zz": 3.8, "gap_ev": {"r2scan": 3.227, "hse06": 4.113, "dielectric_dependent_pbe0": 4.972, "dielectric_dependent_pbe0_with_vibrations": 4.983}, "cations": {"Al": {"anions_around": 4.083, "median_bond_angstrom": 1.878}, "Si": {"anions_around": 3.854, "median_bond_angstrom": 1.731}}, "largest_force_left_ev_angstrom": 0.054, "structure_from_learned_potential": {"lattice_angstrom": [[11.856, 0.0, 0.0], [0.0, 11.856, 0.0], [0.0, 0.0, 11.856]], "sites_fractional": [["N", 0.252, 0.5651, 0.8764], ["N", 0.7801, 0.4014, 0.2804], ["Si", 0.6759, 0.6334, 0.3364], ["N", 0.3107, 0.2392, 0.4545], ["N", 0.0597, 0.4286, 0.9129], ["Si", 0.7377, 0.5539, 0.5638], ["N", 0.383, 0.4968, 0.5457], ["Si", 0.4477, 0.9757, 0.0315], ["Si", 0.5748, 0.1707, 0.9322], ["N", 0.9459, 0.7993, 0.6258], ["N", 0.1131, 0.9526, 0.9398], ["Si", 0.1505, 0.1119, 0.721], ["Al", 0.7927, 0.2416, 0.2772], ["Si", 0.0081, 0.6498, 0.1305], ["N", 0.7443, 0.209, 0.1377], ["N", 0.685, 0.1982, 0.3921], ["Si", 0.532, 0.5805, 0.7218], ["Si", 0.5138, 0.5092, 0.4809], ["N", 0.3325, 0.7357, 0.9934], ["Si", 0.42, 0.3066, 0.3823], ["N", 0.7384, 0.6196, 0.2073], ["N", 0.7955, 0.3988, 0.796], ["Si", 0.784, 0.4899, 0.1659], ["N", 0.5695, 0.0463, 0.0093], ["Si", 0.8205, 0.2714, 0.8548], ["N", 0.1749, 0.41, 0.5182], ["N", 0.229, 0.763, 0.585], ["N", 0.8983, 0.0093, 0.5809], ["N", 0.6762, 0.0451, 0.6723], ["Si", 0.6258, 0.9626, 0.1316], ["N", 0.0691, 0.206, 0.8019], ["N", 0.7617, 0.4054, 0.5137], ["N", 0.5333, 0.0179, 0.4696], ["Al", 0.2063, 0.0811, 0.9442], ["N", 0.861, 0.2043, 0.7203], ["N", 0.2971, 0.0119, 0.4297], ["Al", 0.1797, 0.9178, 0.391], ["Si", 0.3758, 0.1812, 0.7407], ["Si", 0.2759, 0.4868, 0.4484], ["Si", 0.8343, 0.4608, 0.397], ["N", 0.9175, 0.2737, 0.9676], ["Si", 0.7138, 0.8846, 0.3447], ["N", 0.8201, 0.5949, 0.6735], ["Si", 0.653, 0.302, 0.4894], ["Al", 0.5932, 0.5504, 0.9834], ["N", 0.3288, 0.3209, 0.1199], ["Si", 0.1394, 0.6905, 0.4918], ["Al", 0.9192, 0.4572, 0.9814], ["Si", 0.3834, 0.7665, 0.5952], ["N", 0.4322, 0.6852, 0.7144], ["Si", 0.0378, 0.4572, 0.5263], ["N", 0.0734, 0.9676, 0.2878], ["Si", 0.7697, 0.5399, 0.8063], ["Si", 0.8696, 0.868, 0.0754], ["Al", 0.3271, 0.6958, 0.8282], ["N", 0.6265, 0.5693, 0.8282], ["Al", 0.8024, 0.3385, 0.6513], ["N", 0.7081, 0.8752, 0.4932], ["N", 0.0552, 0.648, 0.995], ["N", 0.5642, 0.6772, 0.068], ["Si", 0.3952, 0.4355, 0.6765], ["N", 0.9567, 0.7862, 0.1643], ["N", 0.7039, 0.4407, 0.0531], ["N", 0.0252, 0.6462, 0.7902], ["N", 0.3675, 0.9109, 0.6354], ["N", 0.9032, 0.0071, 0.0406], ["Si", 0.4332, 0.3628, 0.0382], ["Si", 0.0603, 0.2846, 0.9247], ["Si", 0.9887, 0.8442, 0.2979], ["Al", 0.8813, 0.1557, 0.0861], ["N", 0.8586, 0.8688, 0.3526], ["N", 0.538, 0.2738, 0.0288], ["Si", 0.5778, 0.1043, 0.3542], ["Si", 0.1954, 0.2574, 0.1419], ["N", 0.6258, 0.7706, 0.299], ["N", 0.2694, 0.1103, 0.7989], ["N", 0.0423, 0.6007, 0.5587], ["N", 0.5347, 0.3687, 0.4426], ["N", 0.2445, 0.8196, 0.8084], ["Si", 0.4021, 0.0126, 0.5385], ["Si", 0.0597, 0.103, 0.2593], ["N", 0.5977, 0.5541, 0.5933], ["N", 0.0856, 0.7955, 0.4037], ["N", 0.9042, 0.8195, 0.9415], ["N", 0.7286, 0.8576, 0.1125], ["Si", 0.968, 0.9509, 0.9208], ["Si", 0.6379, 0.974, 0.5542], ["Al", 0.4346, 0.7526, 0.1156], ["Si", 0.307, 0.1344, 0.353], ["N", 0.9167, 0.9904, 0.7906], ["N", 0.3735, 0.7394, 0.2584], ["N", 0.2284, 0.6113, 0.4115], ["Si", 0.2762, 0.4311, 0.2028], ["Si", 0.8293, 0.0629, 0.6943], ["N", 0.4632, 0.7651, 0.4854], ["N", 0.1235, 0.1945, 0.6024], ["Al", 0.0356, 0.4732, 0.2529], ["N", 0.442, 0.4921, 0.9877], ["Si", 0.3191, 0.5814, 0.0062], ["N", 0.6503, 0.0032, 0.2709], ["N", 0.5046, 0.1818, 0.8096], ["Si", 0.2283, 0.285, 0.5623], ["Si", 0.9821, 0.931, 0.6729], ["N", 0.1466, 0.2078, 0.0164], ["N", 0.092, 0.6188, 0.2363], ["N", 0.8444, 0.5861, 0.9192], ["N", 0.1427, 0.3756, 0.203], ["N", 0.4972, 0.8938, 0.1304], ["Si", 0.4767, 0.7249, 0.3556], ["N", 0.2005, 0.1519, 0.2481], ["Si", 0.23, 0.8761, 0.6795], ["N", 0.7078, 0.2173, 0.9189], ["Si", 0.6645, 0.73, 0.1495], ["Si", 0.9458, 0.6884, 0.9068], ["N", 0.3237, 0.312, 0.6822], ["N", 0.6476, 0.2685, 0.6279], ["Si", 0.1092, 0.5616, 0.8851], ["Si", 0.5748, 0.1593, 0.6794], ["N", 0.1221, 0.9734, 0.6764], ["N", 0.3176, 0.9794, 0.9903], ["N", 0.5415, 0.5886, 0.3651], ["N", 0.9448, 0.1776, 0.2353], ["N", 0.3421, 0.4226, 0.3321], ["N", 0.2882, 0.5578, 0.1419], ["N", 0.9745, 0.4479, 0.3961], ["N", 0.9266, 0.5112, 0.1331], ["N", 0.9655, 0.3754, 0.6222], ["Si", 0.96, 0.6591, 0.6624], ["Si", 0.6829, 0.2975, 0.0487], ["N", 0.7764, 0.5982, 0.432], ["Si", 0.2342, 0.8656, 0.9408], ["Al", 0.8638, 0.8734, 0.5098], ["Al", 0.2412, 0.6544, 0.2617], ["N", 0.4408, 0.1256, 0.6235], ["Si", 0.0077, 0.2554, 0.679], ["N", 0.4502, 0.1753, 0.314]]}, "structure_after_r2scan": {"lattice_angstrom": [[11.721, 0.054, -0.094], [0.054, 11.806, 0.034], [-0.094, 0.034, 12.009]], "sites_fractional": [["N", 0.2527, 0.5686, 0.8716], ["N", 0.7981, 0.3997, 0.276], ["Si", 0.68, 0.6338, 0.3377], ["N", 0.3091, 0.2396, 0.451], ["N", 0.064, 0.4262, 0.9055], ["Si", 0.737, 0.5534, 0.5646], ["N", 0.3842, 0.4903, 0.5421], ["Si", 0.4515, 0.9793, 0.0333], ["Si", 0.575, 0.1737, 0.932], ["N", 0.9507, 0.801, 0.6198], ["N", 0.1154, 0.9489, 0.9407], ["Si", 0.152, 0.1115, 0.7229], ["Al", 0.7853, 0.2391, 0.277], ["Si", 0.0252, 0.6397, 0.1263], ["N", 0.7429, 0.2109, 0.1371], ["N", 0.6864, 0.1979, 0.3916], ["Si", 0.5297, 0.5771, 0.7197], ["Si", 0.5144, 0.5074, 0.4795], ["N", 0.3267, 0.7393, 0.9977], ["Si", 0.4162, 0.3088, 0.3771], ["N", 0.744, 0.6208, 0.211], ["N", 0.7916, 0.3993, 0.7911], ["Si", 0.7883, 0.4937, 0.1635], ["N", 0.5731, 0.0504, 0.0126], ["Si", 0.8196, 0.2747, 0.8547], ["N", 0.1749, 0.4082, 0.5209], ["N", 0.2253, 0.768, 0.5855], ["N", 0.8978, 0.0123, 0.5841], ["N", 0.676, 0.0431, 0.6732], ["Si", 0.6297, 0.9653, 0.1345], ["N", 0.0697, 0.2053, 0.8019], ["N", 0.76, 0.4045, 0.5112], ["N", 0.5336, 0.0225, 0.4703], ["Al", 0.2077, 0.0784, 0.9424], ["N", 0.86, 0.204, 0.7242], ["N", 0.2965, 0.0124, 0.4306], ["Al", 0.1751, 0.9243, 0.4009], ["Si", 0.3765, 0.1794, 0.7413], ["Si", 0.2728, 0.4836, 0.4481], ["Si", 0.8358, 0.4611, 0.3999], ["N", 0.9194, 0.2773, 0.9679], ["Si", 0.7147, 0.8845, 0.3466], ["N", 0.8163, 0.5985, 0.6751], ["Si", 0.6515, 0.3004, 0.4877], ["Al", 0.5891, 0.5563, 0.9862], ["N", 0.3232, 0.329, 0.1238], ["Si", 0.1368, 0.689, 0.4996], ["Al", 0.9294, 0.46, 0.981], ["Si", 0.3841, 0.7679, 0.5924], ["N", 0.4315, 0.6847, 0.7097], ["Si", 0.0375, 0.4543, 0.527], ["N", 0.0622, 0.9758, 0.3016], ["Si", 0.7652, 0.5395, 0.8065], ["Si", 0.8757, 0.8647, 0.0788], ["Al", 0.3281, 0.6951, 0.8217], ["N", 0.621, 0.5685, 0.8303], ["Al", 0.7999, 0.3364, 0.6501], ["N", 0.7087, 0.876, 0.4925], ["N", 0.0527, 0.6387, 0.9892], ["N", 0.5667, 0.6834, 0.0701], ["Si", 0.3965, 0.4308, 0.6723], ["N", 0.9673, 0.7765, 0.1684], ["N", 0.6994, 0.4453, 0.058], ["N", 0.0213, 0.6487, 0.7887], ["N", 0.3699, 0.9108, 0.6341], ["N", 0.9087, 0.007, 0.0455], ["Si", 0.429, 0.3699, 0.0456], ["Si", 0.0629, 0.2828, 0.9221], ["Si", 0.9896, 0.8442, 0.2965], ["Al", 0.8799, 0.1597, 0.0815], ["N", 0.8611, 0.8645, 0.3548], ["N", 0.5337, 0.2805, 0.0229], ["Si", 0.5775, 0.1042, 0.3546], ["Si", 0.1977, 0.2532, 0.1393], ["N", 0.6273, 0.7707, 0.3002], ["N", 0.2723, 0.1077, 0.8008], ["N", 0.0362, 0.5995, 0.5584], ["N", 0.5341, 0.3682, 0.4351], ["N", 0.2496, 0.823, 0.8092], ["Si", 0.4023, 0.0133, 0.5391], ["Si", 0.0609, 0.1094, 0.2608], ["N", 0.5969, 0.5514, 0.5933], ["N", 0.1037, 0.7852, 0.383], ["N", 0.9053, 0.8184, 0.9463], ["N", 0.7346, 0.8592, 0.1184], ["Si", 0.9695, 0.9493, 0.9231], ["Si", 0.6388, 0.9748, 0.5546], ["Al", 0.4347, 0.756, 0.1175], ["Si", 0.3083, 0.1334, 0.3527], ["N", 0.9161, 0.9863, 0.7923], ["N", 0.3768, 0.7364, 0.2579], ["N", 0.2229, 0.6099, 0.4202], ["Si", 0.2568, 0.4343, 0.205], ["Si", 0.8284, 0.0628, 0.6971], ["N", 0.4596, 0.7668, 0.4819], ["N", 0.1235, 0.1934, 0.6048], ["Al", 0.9884, 0.387, 0.2508], ["N", 0.4337, 0.5038, 0.0068], ["Si", 0.3074, 0.5897, 0.0052], ["N", 0.6524, 0.0043, 0.2732], ["N", 0.508, 0.1817, 0.8081], ["Si", 0.229, 0.2817, 0.5616], ["Si", 0.9831, 0.9312, 0.6745], ["N", 0.1499, 0.2049, 0.0144], ["N", 0.1576, 0.6279, 0.1855], ["N", 0.8416, 0.5836, 0.9192], ["N", 0.1315, 0.364, 0.2028], ["N", 0.4993, 0.8973, 0.1333], ["Si", 0.4808, 0.7244, 0.3561], ["N", 0.2027, 0.1467, 0.2447], ["Si", 0.2333, 0.8785, 0.682], ["N", 0.7087, 0.2222, 0.9224], ["Si", 0.6678, 0.7324, 0.1533], ["Si", 0.9422, 0.6865, 0.9057], ["N", 0.3232, 0.3088, 0.681], ["N", 0.6455, 0.2672, 0.624], ["Si", 0.1089, 0.5605, 0.8774], ["Si", 0.5745, 0.158, 0.6787], ["N", 0.1229, 0.9743, 0.677], ["N", 0.3209, 0.9792, 0.9905], ["N", 0.5457, 0.5882, 0.3664], ["N", 0.9522, 0.2015, 0.2349], ["N", 0.334, 0.4267, 0.3282], ["N", 0.242, 0.5566, 0.1286], ["N", 0.9768, 0.4404, 0.3971], ["N", 0.9362, 0.5061, 0.1354], ["N", 0.9634, 0.3742, 0.6218], ["Si", 0.9558, 0.6604, 0.6612], ["Si", 0.6806, 0.302, 0.0482], ["N", 0.7802, 0.5975, 0.4346], ["Si", 0.2399, 0.8637, 0.9416], ["Al", 0.864, 0.8786, 0.51], ["Al", 0.2344, 0.6956, 0.2972], ["N", 0.4389, 0.124, 0.6256], ["Si", 0.0071, 0.2544, 0.6798], ["N", 0.449, 0.1757, 0.3117]]}, "run_times": ["r²SCAN and HSE06 on the channel's crystal in our DFT code (8 atoms): 8 s on 16 vCPUs (Intel Xeon).", "melt, quench and vibrations of the glass with PET-MAD, 6 runs (136 atoms): 3,605 to 3,691 s each on 4 vCPUs (AMD EPYC).", "r²SCAN relaxation of the glass in our DFT code, 5 runs (136 atoms): 85 to 642 s each on 16 vCPUs (AMD EPYC, Intel Xeon).", "levels of the glass in our DFT code, once with HSE06 and twice with dielectric-dependent PBE0, 5 runs (136 atoms): 170 to 253 s each on 16 vCPUs (AMD EPYC).", "r²SCAN relaxation of the glass in our DFT code, with no result: 170 s on 16 vCPUs (AMD EPYC).", "melt and quench of the insulator on the channel with PET-MAD, 10 runs (312 atoms): 1,284 to 2,610 s each on 16 vCPUs (AMD EPYC).", "r²SCAN relaxation of the stack in our DFT code, 10 runs (408 atoms): 209 to 476 s each on 16 vCPUs (AMD EPYC, Intel Xeon)."]}